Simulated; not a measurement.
{"material": "amorphous Mg₅₀Si₅₀ oxide", "family": "silicate glasses and oxynitrides", "design": {"base": "Si", "second": "Mg", "second_percent": 50, "third": null, "third_percent": 0, "fourth": null, "fourth_percent": 0, "nitrogen": 0}, "nominal_atomic_percent": {"Mg": 20.0, "O": 60.0, "Si": 20.0}, "method": "One cell of this glass, which learned potentials quenched from the melt and DFT then relaxed. One cell's values scatter about the glass's. Springs kept the hot anions from pairing. So fast a quench leaves more disorder than a real glass has, and the composition may really crystallise or unmix. VASP then calculated the cells in r²SCAN+rVV10 at one k-point, without spin. A cell counts as relaxed if no force is over 0.15 eV/Å. A learned potential proposes how the ions follow a strain or a field, and directions in which it slides are pinned. That can leave one cell's modulus a fifth too high. The moduli are Voigt's averages, an upper bound. Neighbours are counted within 1.32 times the cation's usual distance to its three nearest anions, and their means are over the cations. The mean bond length averages each kind of bond's median. The formation energy is from the elements' crystals and molecules, whose runs had their own cutoff and k-meshes, with no correction. The electrons' responses are plain r²SCAN's. The spectrum is of independent electrons on a finer mesh, with the empty bands raised by HSE06's shift. Tauc's line is fitted where α is 30,000 to 200,000 per cm, and no gap is given where it ends well below the cells' lowest transitions. The index is at 633 nm, from ε∞ in a finite field, with that spectrum's dispersion.", "check_against_measurements": {"summary": "Against measurements on dense films and bulk glasses of oxides and oxynitrides, this method's mean error, and its root-mean-square error in a change, were: density 1% low and 5% (45 cases); Young's modulus 18% low and 21% (29 cases); index 1% high and 3% (34 cases); dielectric constant κ 3% low and 37% (76 cases); Tauc gap 13% low and 23% (31 cases, and 1 with no value). Over amorphous materials of all sorts, they were 1% high and 2% for 50 bond lengths, and 1% high and 13% for 53 coordination numbers. No formation energy or thermal conductivity was compared.", "properties": {"density": {"bar": "met", "least_change_taken_as_resolved": "12%"}, "Young's modulus": {"bar": "missed, with an error in a change of 21% (23% among films), against a bar of 11% and 64% for predicting no change", "least_change_taken_as_resolved": "26%"}, "refractive index": {"bar": "missed, with an error in a change of 4.1% among films, against a bar of 3.5% and 19% for predicting no change", "least_change_taken_as_resolved": "7%"}, "dielectric constant κ": {"bar": "missed, with an error in a change of 37% (45% among films), against a bar of 15% and 90% for predicting no change", "least_change_taken_as_resolved": "45%"}, "Tauc gap": {"bar": "missed, with an error in a change of 23%, against a bar of 9% and 39% for predicting no change", "least_change_taken_as_resolved": "26%"}, "mean bond length": {"bar": "missed, with an error in a change of 2.7% among films, against a bar of 2% and 22% for predicting no change", "least_change_taken_as_resolved": "4%"}, "mean coordination number": {"bar": "missed, with an error in a change of 13% (15% among films), against a bar of 10% and 69% for predicting no change", "least_change_taken_as_resolved": "17%"}}}, "atoms_in_the_cell": {"Mg": 20, "O": 60, "Si": 20}, "density_g_per_cm3": 2.68, "youngs_modulus_gpa": 96.335, "mean_coordination": 4.45, "mean_bond_length_angstrom": 1.857, "formation_energy_ev_per_atom": -2.982, "static_dielectric_constant": 6.965, "refractive_index": 1.569, "tauc_gap_ev": 5.966, "bulk_modulus_gpa": 73.858, "shear_modulus_gpa": 37.554, "electronic_dielectric_constant": 2.43, "hse06_gap_between_levels_at_gamma_ev": 5.73, "failures": [], "structure_from_the_learned_potential": {"cubic_cell_side_angstrom": 10.775, "positions_angstrom": {"Mg": [[3.362, 4.865, 4.767], [3.584, 10.125, 8.526], [8.641, 7.657, 4.498], [10.376, 9.964, 6.172], [5.487, 4.998, 9.805], [8.379, 5.023, 8.869], [7.519, 2.393, 10.018], [4.373, 4.376, 2.079], [10.748, 1.699, 4.471], [2.962, 2.568, 7.486], [8.837, 2.441, 1.894], [0.559, 6.77, 7.761], [3.42, 1.534, 2.829], [7.838, 0.551, 5.242], [8.171, 10.448, 8.517], [6.177, 8.13, 9.866], [6.776, 5.435, 3.775], [3.499, 7.29, 0.137], [0.941, 3.57, 1.816], [9.071, 4.958, 5.84]], "O": [[1.542, 0.336, 0.401], [9.07, 1.11, 3.488], [4.82, 6.101, 4.092], [5.057, 8.276, 0.773], [5.599, 2.813, 9.97], [6.346, 1.517, 4.626], [9.226, 9.541, 4.455], [4.405, 3.245, 3.869], [7.102, 10.167, 6.695], [6.084, 10.376, 1.907], [6.451, 4.793, 1.897], [8.869, 3.713, 7.423], [8.806, 5.704, 4.024], [1.189, 4.405, 0.117], [4.643, 8.739, 3.47], [6.469, 4.605, 8.183], [0.615, 8.255, 6.226], [2.848, 9.098, 10.071], [4.959, 2.885, 6.511], [1.09, 0.364, 5.358], [6.912, 7.479, 3.749], [3.869, 2.538, 1.22], [3.096, 3.057, 9.451], [1.481, 1.801, 2.743], [0.182, 10.349, 2.516], [6.852, 6.271, 10.435], [0.264, 5.315, 6.65], [10.411, 1.866, 0.995], [4.389, 5.315, 6.798], [8.744, 6.993, 6.271], [8.156, 4.113, 10.677], [8.802, 1.514, 8.784], [9.528, 6.666, 8.692], [9.423, 1.125, 6.312], [2.491, 7.336, 1.759], [4.547, 6.765, 9.077], [9.922, 3.993, 2.409], [2.245, 6.93, 4.482], [6.802, 4.6, 5.549], [2.697, 7.293, 7.094], [7.617, 1.353, 0.848], [7.182, 7.934, 8.068], [0.433, 2.67, 7.526], [9.469, 9.182, 7.782], [3.8, 5.118, 0.17], [3.903, 0.638, 10.121], [8.753, 6.175, 1.502], [3.564, 10.31, 1.762], [2.946, 0.621, 7.246], [2.413, 4.882, 2.902], [3.715, 1.037, 4.81], [2.302, 3.683, 6.035], [8.546, 9.788, 1.821], [5.497, 8.062, 5.896], [2.368, 5.459, 8.721], [5.173, 9.274, 8.264], [2.955, 9.349, 5.54], [0.238, 6.434, 2.851], [7.283, 9.868, 10.24], [10.53, 3.467, 5.077]], "Si": [[2.092, 7.988, 5.706], [3.617, 6.241, 7.904], [9.676, 5.536, 2.683], [2.513, 4.519, 10.102], [5.808, 4.366, 6.759], [1.872, 6.445, 2.887], [4.208, 2.238, 10.458], [9.555, 2.247, 7.527], [6.187, 8.91, 7.098], [2.631, 0.159, 5.718], [0.658, 0.872, 1.636], [7.541, 5.354, 0.796], [4.991, 2.19, 4.973], [0.711, 3.83, 6.313], [5.428, 7.598, 4.316], [9.42, 10.341, 3.047], [4.901, 9.296, 1.99], [7.388, 10.543, 0.934], [2.93, 10.367, 0.257], [8.782, 7.71, 7.7]]}}, "structure_relaxed_by_dft": {"cubic_cell_side_angstrom": 10.755, "positions_angstrom": {"Mg": [[3.385, 4.806, 4.798], [3.559, 10.064, 8.498], [8.631, 7.662, 4.468], [10.36, 9.963, 6.149], [5.484, 4.984, 9.794], [8.371, 5.037, 8.865], [7.47, 2.402, 9.975], [4.382, 4.364, 2.104], [10.745, 1.721, 4.416], [2.466, 2.45, 7.653], [8.816, 2.47, 1.845], [0.583, 6.776, 7.765], [3.419, 1.531, 2.849], [7.834, 0.527, 5.198], [8.119, 10.425, 8.495], [6.157, 8.106, 9.839], [6.783, 5.429, 3.768], [3.494, 7.264, 0.132], [0.977, 3.587, 1.844], [9.016, 4.985, 5.83]], "O": [[1.56, 0.38, 0.355], [9.08, 1.124, 3.445], [4.817, 6.057, 4.062], [5.048, 8.248, 0.766], [5.56, 2.83, 9.952], [6.351, 1.473, 4.546], [9.222, 9.541, 4.426], [4.404, 3.225, 3.87], [7.093, 10.125, 6.647], [6.042, 10.366, 1.893], [6.462, 4.782, 1.903], [8.865, 3.73, 7.408], [8.802, 5.71, 4.009], [1.18, 4.448, 0.155], [4.625, 8.715, 3.472], [6.485, 4.6, 8.188], [0.626, 8.268, 6.227], [2.819, 9.056, 10.047], [5.081, 2.878, 6.468], [1.09, 0.38, 5.312], [6.9, 7.472, 3.726], [3.855, 2.524, 1.239], [3.021, 3.017, 9.492], [1.469, 1.799, 2.729], [0.189, 10.319, 2.451], [6.859, 6.262, 10.413], [0.266, 5.343, 6.631], [10.383, 1.872, 0.954], [4.406, 5.293, 6.775], [8.749, 7.021, 6.247], [8.152, 4.095, 10.666], [8.744, 1.513, 8.746], [9.531, 6.672, 8.676], [9.406, 1.136, 6.28], [2.529, 7.307, 1.771], [4.554, 6.74, 9.067], [9.927, 3.98, 2.416], [2.26, 6.911, 4.493], [6.856, 4.66, 5.559], [2.694, 7.267, 7.094], [7.584, 1.364, 0.829], [7.181, 7.919, 8.052], [0.422, 2.676, 7.522], [9.458, 9.2, 7.777], [3.811, 5.097, 0.185], [3.921, 0.612, 10.106], [8.769, 6.167, 1.49], [3.525, 10.266, 1.765], [2.858, 0.593, 7.268], [2.414, 4.85, 2.925], [3.725, 1.031, 4.83], [2.289, 3.641, 6.071], [8.508, 9.774, 1.807], [5.477, 8.001, 5.887], [2.385, 5.427, 8.714], [5.165, 9.251, 8.236], [2.969, 9.334, 5.542], [0.264, 6.428, 2.857], [7.244, 9.852, 10.211], [10.485, 3.473, 5.062]], "Si": [[2.101, 7.976, 5.707], [3.631, 6.211, 7.884], [9.686, 5.528, 2.68], [2.508, 4.515, 10.114], [5.842, 4.353, 6.75], [1.899, 6.425, 2.903], [4.185, 2.218, 10.453], [9.507, 2.248, 7.499], [6.173, 8.87, 7.067], [2.625, 0.161, 5.712], [0.658, 0.882, 1.593], [7.548, 5.351, 0.798], [5.022, 2.173, 4.969], [0.694, 3.864, 6.274], [5.413, 7.562, 4.299], [9.415, 10.33, 3.007], [4.873, 9.267, 1.987], [7.348, 10.533, 0.925], [2.921, 10.334, 0.248], [8.786, 7.721, 7.685]]}}, "run_times": ["melt and quench on the learned potential PET-MAD-S 1.6, 6 runs (100 atoms): 4,687 to 4,947 s each on 4 vCPUs (AMD EPYC).", "r²SCAN+rVV10 relaxation in VASP, 6 runs (100 atoms): 198 to 355 s each on 16 vCPUs (AMD EPYC, Intel Xeon).", "r²SCAN response to a field in VASP, 4 runs (100 atoms): 458 to 1,205 s each on 16 vCPUs (AMD EPYC, Intel Xeon).", "r²SCAN+rVV10 force constants in VASP, 4 runs (100 atoms): 346 to 596 s each on 16 vCPUs (AMD EPYC, Intel Xeon).", "r²SCAN+rVV10 elastic constants in VASP, 6 runs (100 atoms): 401 to 882 s each on 16 vCPUs (AMD EPYC, Intel Xeon).", "HSE06 levels in VASP, 4 runs (100 atoms): 88 to 197 s each on 16 vCPUs (AMD EPYC, Intel Xeon).", "r²SCAN optical spectrum in VASP, 4 runs (100 atoms): 349 to 568 s each on 16 vCPUs (AMD EPYC, Intel Xeon)."]}